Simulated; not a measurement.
{"formula": "Sc7Zr2", "space_group": "Cmcm", "property": "magnetic moments under pressure", "method": {"name": "r²SCAN, from cells of slightly less and more volume with the shape and atoms relaxed, at 0 K", "program": "dft", "known_error": "In our tests of r²SCAN on three strongly magnetic metals, the net moment's fall with pressure was within 12% of the measured one in two of them, but three times too small in YFe₂, and in 29 crystals whose d ln m/d ln V was 1 or more, another meta-GGA found no magnetic order in half, and typically differed by a factor of two in the rest."}, "notes": ["The remaining notes are on the crystal's structure and ground state.", "r²SCAN can give a metal moments that are too large, or that the real one lacks, and can choose the wrong order."], "caution": "The crystal's structure or ground state is in some doubt; see the notes after the results.", "values": {"log_moment_slope_with_log_volume": 0.9, "hydrostatic_bulk_modulus_GPa": 64.0}, "structure": {"cell": {"a": 9.916, "b": 5.702, "c": 15.551}, "sites": [["Sc", "4c", 0, 0.1647, 0.25], ["Sc", "8g", 0.1642, 0.6709, 0.25], ["Sc", "16h", 0.1662, 0.3332, 0.0814], ["Zr", "8f", 0, 0.1656, 0.5797]], "relaxed_in": "r²SCAN", "starting_structure": "a guess, made by putting other elements into another crystal's structure, and relaxing or resizing it with learned potentials"}, "ground_state": {"method": "r²SCAN", "program": "dft", "energy_above_hull_meV_per_atom": 16, "magnetic_order": "ferromagnetic", "kind_of_order_is_decided_in_this_method": false}, "notes_on_the_results": {"notes": ["With 2% less and more volume (steps of 0.02 in ln V), and the shape and atoms relaxed, in the same magnetic order, the pressure changes by +1.32 and −1.24 GPa, which is a bulk modulus of 64.0 GPa. Each 1% of volume changes a by 0.32%, b by 0.30% and c by 0.38%.", "The integral of the spin density's size, which is 0.35 μB per atom, changes by −1.90% when squeezed and by +1.72% when stretched, so d ln m/d ln V is 0.90. The net moment changes by −0.056 and +0.049 μB per formula unit.", "The remaining notes are on the crystal's structure and ground state.", "The magnetic order is undecided, since the lowest states are too close to rank with confidence."]}, "run_times": {"this_property": ["r²SCAN relaxation in a fixed cell, 6 runs (18 atoms, 240 k-points, spin-polarised): from 1.7 min (2 steps) to 21 min (4 steps) on 16 vCPUs (Intel Xeon), summing to 37 min."]}}